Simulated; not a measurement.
{"formula": "Sr3Pd4Sb4", "space_group": "Pmmm", "property": "optical response and colour of a metal", "method": {"name": "r²SCAN+rVV10", "program": "dft", "known_error": "In our tests on 21 metals, its reflectance near 633 nm missed the measured one by 4 percentage points in the median, but by 19 to 28 in copper, TiN and AuAl₂, and in an earlier test by 38 in VN."}, "notes": ["The spectrum is that of independent particles, without local fields or spin–orbit coupling. The free electrons' damping isn't calculated, but taken as 0.1 eV. The transitions between bands are smeared by 0.1 eV, and their lifetimes, which would smooth peaks and dips, are left out.", "A reflectance is a flat surface's at normal incidence, and the colour is that of its mirror reflection in daylight. They and ε are means over polarisations. The film is free-standing and has that mean ε, and the sunlight is AM1.5G. The sphere is far smaller than the wavelength, and a value for a range is a mean over photon energy.", "The lowest plasmon is taken as the first energy at which ε₁ rises through zero with an ε₂ under 2, or under 5 if that zero is sharp. The strongest peak of energy loss can lie far higher. Over 8 eV ε₁ often grazes zero, so the plasmon can be many eV wide, and another zero could have counted. Its energy hasn't been tested against measurement."], "caution": "The crystal's structure or ground state is in some doubt; see the notes after the results.", "structure": {"cell": {"a": 4.462, "b": 4.602, "c": 13.437}, "sites": [["Sr", "1a", 0, 0, 0], ["Sr", "2r", 0, 0.5, 0.3029], ["Pd", "1c", 0, 0, 0.5], ["Pd", "1h", 0.5, 0.5, 0.5], ["Pd", "2s", 0.5, 0, 0.1918], ["Sb", "2s", 0.5, 0, 0.3859], ["Sb", "2t", 0.5, 0.5, 0.107]], "relaxed_in": "r²SCAN+rVV10", "starting_structure": "a calculated one from the Open Quantum Materials Database"}, "values": {"unscreened_plasma_energy_of_free_electrons_eV": 3.3, "least_unscreened_plasma_energy_over_polarisations_eV": 2.96, "polarisation_of_plasmon_and_onset": "along b", "lowest_plasmon_eV": 12.74, "interband_onset_eV": null, "reflectance_percent": {"450 nm": 39, "550 nm": 37, "633 nm": 38, "650 nm": 38}, "permittivity_at_633_nm": {"ε1": 1.7, "ε2": 11}, "interband_ε2": {"0.5 eV": 34, "0.75 eV": 20, "1 eV": 16, "1.25 eV": 13, "1.5 eV": 12, "2 eV": 10, "3 eV": 8.9, "5 eV": 6.3}, "colour_CIELAB": {"L*": 68, "a*": 0, "b*": -2, "C*": 2}, "sunlight_absorbed_by_an_opaque_piece_percent": 55, "daylight_through_a_10_nm_film_percent": 43, "width_of_hyperbolic_range_eV": 0.0, "absorption_of_a_small_sphere_in_water_um2_per_um3": {"400 to 700 nm": 18, "700 to 1350 nm": 10}, "mean_interband_ε2_from_800_to_2500_nm": 17}, "ground_state": {"method": "r²SCAN+rVV10", "program": "dft", "energy_above_hull_meV_per_atom": 10, "magnetic_order": "none"}, "notes_on_the_results": {"notes": ["The free electrons' plasma energy is 3.30 eV (3.0 along a, 3.8 along b and 3.0 along c). The plasmon is given for light polarised along b, where the crystal conducts best. That polarisation's ε₁ first rises through zero at 1.33 eV, but with an ε₂ of 9.7 that is too damped to count as a plasmon. The lowest zero that is sharp, or has little loss, is the plasmon at 12.74 eV.", "For light polarised along b, the ε₂ of the transitions between bands is already over 1 at 0.3 eV, the lowest energy that is looked at, so no onset is given. A clear window, in which it stays under 1 just above the plasmon, is looked for only where the plasmon lies under 5 eV.", "At 633 nm, by axis, ε is 4.6 + 3.6i along a, 0.45 + 11i along b and 0.10 + 17i along c. Depending on the polarisation, it reflects 20% along a, 44% along b and 51% along c, a contrast of 31 points.", "The absorption of a small sphere of it in water has no strong, clear peak between 0.5 and 5 eV, but rises to 59 μm² per μm³ by 5 eV. The sphere's plasmon needs ε₁ near −3.5 and a small ε₂.", "From 4.87 eV to 7.74 eV, ε₁ is negative for one polarisation and positive for another, and that is the widest of several such stretches. But to count as hyperbolic it has to be larger in size than ε₂ in both, and no such range is 0.05 eV wide. Within that stretch it comes nearest at 5.24 eV, where ε is 2.4 + 5.3i along a, 0.37 + 5.6i along b and −1.4 + 6.3i along c.", "The remaining notes are on the crystal's structure and ground state.", "The crystal lies 10 meV per atom above another structure of this formula, one from Alexandria in space group Immm."]}, "run_times": {"this_property": ["r²SCAN+rVV10 single point with independent-particle optics (11 atoms, 240 k-points, 120-point k-mesh for the optics, 194 bands, k·p interpolation between the k-points): 49 s on 16 vCPUs (AMD EPYC)."]}}